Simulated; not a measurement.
{"formula": "Y8Zn2In", "space_group": "C2/m", "property": "relaxed structure and formation energy", "method": {"name": "r²SCAN", "program": "dft", "known_error": "On alloys and other crystals with few anions or none in our tests, it missed measured formation enthalpies by 0.05 eV per atom and volumes by 1.5% on average. Its competing phases and elements may have used any of our builds. Put on one zero, their energies agreed within 0.13 meV per atom in nine of ten, but about one magnetic run in fifty ended in another state."}, "notes": ["A learned potential took the relaxation's first steps, and DFT finished it. No distortion of lower symmetry was looked for, except any that an order of spins or orbitals brings, so the crystal may be unstable against one.", "The hull is built from a list of measured and predicted phases of these elements, in the same method. Most of those were relaxed by a learned potential and then loosely by DFT, which in a few left the potential's cell as it was.", "In our tests the cohesive energies of 22 transition metals missed by 0.4 eV per atom on average, and a compound carries its elements' errors in proportion.", "The states at the Fermi level are averaged over about 0.1 eV.", "A label such as Y1 counts that element's sites, in the structure's order.", "The formation energy is relative to hcp Y (ferromagnetic in r²SCAN, unlike the real metal; the moments lower that metal by about 40 meV per Y atom), hcp Zn and tetragonal In.", "Our list of phases has no other structure of this formula, so none was compared."], "structure": {"cell": {"a": 16.279, "b": 5.17, "c": 8.312, "beta": 118.5}, "sites": [["Y", "4i", 0.108, 0, 0.463], ["Y", "4i", 0.1853, 0, 0.967], ["Y", "4i", 0.3485, 0, 0.7863], ["Y", "4i", 0.4366, 0, 0.2759], ["Zn", "4i", 0.2853, 0, 0.3789], ["In", "2a", 0, 0, 0]], "relaxed_in": "r²SCAN", "before_relaxation": {"source": "a calculated one from the Alexandria database", "space_group": "C2/m", "cell": {"a": 16.217, "b": 5.192, "c": 8.318, "beta": 118.55}, "sites": [["Y", "4i", 0.1058, 0, 0.464], ["Y", "4i", 0.1855, 0, 0.9657], ["Y", "4i", 0.351, 0, 0.7904], ["Y", "4i", 0.4354, 0, 0.2758], ["Zn", "4i", 0.282, 0, 0.3812], ["In", "2a", 0, 0, 0]]}}, "values": {"formation_energy_eV_per_atom": -0.237, "energy_above_hull_meV_per_atom": 47, "cohesive_energy_eV_per_atom": 3.72, "band_gap_eV": 0.0, "states_at_fermi_level_per_eV_per_atom": 0.81, "unenhanced_sommerfeld_coefficient_mJ_per_K2_per_mol_of_atoms": 1.9, "density_g_per_cm3": 5.17, "volume_Å3_per_atom": 27.95, "magnetic_order": "none", "dimensions_of_bonding": 3, "is_polar": false, "nearest_neighbours_Å": {"Y–Zn": 2.97, "Y–In": 3.16}, "neighbours": {"Y1": "3 Zn (2 at 3.04 and 1 at 3.28 Å), 1 In at 3.38 Å and 9 Y at 3.54 to 3.85 Å", "Y2": "1 Zn at 3.01 Å, 1 In at 3.16 Å and 9 Y at 3.21 to 3.75 Å", "Y3": "3 Zn (1 at 3.03 and 2 at 3.23 Å), 2 In at 3.43 Å and 8 Y at 3.50 to 3.77 Å", "Y4": "1 Zn at 2.97 Å, 10 Y at 3.29 to 3.77 Å and 2 In at 3.91 Å", "Zn": "8 Y at 2.97 to 3.28 Å [cube]", "In": "12 Y (8 at 3.16 to 3.43 and 4 at 3.91 Å)"}, "shortest_distances_of_other_pairs_Å": {"Zn–Zn": 3.78}, "lowest_mixture_of_other_formulas": [{"formula": "Y2Zn", "space_group": "Pnma", "share_of_atoms": 0.455, "formation_energy_eV_per_atom": -0.273, "structure_is_from": "OQMD"}, {"formula": "Y8ZnIn3", "space_group": "P6_3mc", "share_of_atoms": 0.364, "formation_energy_eV_per_atom": -0.441, "structure_is_by_analogy": true}, {"formula": "Y", "share_of_atoms": 0.182}], "energy_above_that_mixture_meV_per_atom": 47}, "notes_on_the_results": {"notes": ["No lower state came from starting with parallel or opposed spins."]}, "run_times": {"relaxation_and_ground_state": ["The learned potential PET-MAD, first guess at the structure, which DFT may not use (11 atoms): 8 s on 4 vCPUs (AMD EPYC).", "r²SCAN single point, 2 runs (11 atoms): 19 s (160 k-points, light settings) and 40 s (36 k-points, spin-polarised) on 4 vCPUs (AMD EPYC).", "r²SCAN single point, 10 runs: from 8 s (11 atoms, 200 k-points, light settings) to 95 s (22 atoms, 100 k-points, spin-polarised, light settings) on 16 vCPUs (AMD EPYC), summing to 4.7 min.", "r²SCAN relaxation (11 atoms, 135 k-points, 5 steps): 14 s on 16 vCPUs (AMD EPYC).", "r²SCAN single point with band energies (11 atoms, 160 k-points, bands at 238 k-points): 18 s on 16 vCPUs (AMD EPYC).", "Together these used 89 vCPU-minutes."]}}